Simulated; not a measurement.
{"formula": "ScHfSnC", "space_group": "P-3m1", "property": "electric field gradients and quadrupole couplings", "method": {"name": "r²SCAN", "program": "dft", "known_error": "In our tests on 74 crystals, 83 quadrupole couplings of various elements lay typically 10% from the measured ones, and within 25% four times in five, though small ones can be far off."}, "notes": ["The gradients are for atoms at rest. Vzz is the tensor's principal value of largest size. A coupling is the size of eQVzz/h, for the isotope's tabulated quadrupole moment Q (Stone, IAEA, INDC(NDS)-0833, 2021). A site's number counts its element's sites in the structure's order.", "Spin–orbit coupling is left out, which can move the gradients at and beside Hf and Sn. In our tests it moved some heavy elements' by next to nothing, and Bi's in Bi₂Se₃ by over half."], "caution": "Some of these results are doubtful; see the notes after them.", "structure": {"cell": {"a": 3.358, "c": 14.546}, "sites": [["Sc", "2d", "1/3", "2/3", 0.0827], ["Hf", "2d", "1/3", "2/3", 0.4163], ["Sn", "2d", "1/3", "2/3", 0.7472], ["C", "1a", 0, 0, 0], ["C", "1b", 0, 0, 0.5]], "relaxed_in": "r²SCAN", "starting_structure": "a calculated one from the Open Quantum Materials Database"}, "values": {"sites": {"Sc": {"Vzz_1e21_V_per_m2": 1.81, "asymmetry": 0.0, "Vzz_axis": "along c", "isotope": "45Sc", "quadrupole_coupling_size_MHz": 9.6, "highest_NQR_line_MHz": 2.06}, "Hf": {"Vzz_1e21_V_per_m2": 6.33, "asymmetry": 0.0, "isotope": "177Hf", "quadrupole_coupling_size_MHz": 516, "highest_NQR_line_MHz": 110}, "Sn": {"Vzz_1e21_V_per_m2": -32.5, "asymmetry": 0.0}, "C1": {"Vzz_1e21_V_per_m2": 0.65, "asymmetry": 0.0}, "C2": {"Vzz_1e21_V_per_m2": 0.01}}}, "ground_state": {"method": "r²SCAN", "program": "dft", "energy_above_hull_meV_per_atom": 75, "magnetic_order": "none"}, "notes_on_the_results": {"notes": ["At Hf, Sn, C1 and C2, a coarser mesh of k-points may change the gradient by up to a quarter, or by 0.04 × 10²¹ V/m² where it is small.", "At C2 the asymmetry comes out as 0.00. Only Vzz is given as a value, and it shows only that the gradient is near zero, since in a metal so small a one may be mostly the k-mesh's noise."]}, "run_times": {"this_property": ["r²SCAN single point with electric field gradients, 2 runs (8 atoms): 16 s (1,805 k-points) and 43 s (3,042 k-points) on 16 vCPUs (Intel Xeon)."]}}